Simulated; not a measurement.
{"formula": "VWMo2", "space_group": "Fm-3m", "property": "surface energy and work function", "of": {"face": "(1 0 0)", "termination": "half a plane of Mo, with VW at 1.56 Å beneath it as cut"}, "method": {"name": "r²SCAN on a slab", "program": "dft", "known_error": "In our r²SCAN tests, work functions were 0.2 eV too low on average and up to 0.7 (37 faces of 16 crystals), and five elements' mean surface energies within 21% of measurement; compounds' are untested."}, "notes": ["The surface stress is rough: in our test on one face of a metal, it went from 0.8 to 1.9 N/m with the mesh and the thickness.", "The cut leaves half of one plane on each side, and a face that ends in a whole plane can have very different values.", "The cut breaks 20.6 Mo–Mo (3.11 Å), 20.6 V–Mo (2.70 Å), 20.6 W–Mo (2.70 Å) and 10.3 V–W (3.11 Å) bonds per nm², for the two new faces together.", "The slab is bare and stoichiometric. A learned potential (PET-OMat) chose its cut and starting positions, from which r²SCAN relaxed it. A reconstruction may have been missed, and no other thickness was tried.", "The values leave out spin–orbit coupling."], "structure": {"cell": {"a": 6.227}, "sites": [["V", "4a", 0, 0, 0], ["W", "4b", 0.5, 0.5, 0.5], ["Mo", "8c", 0.25, 0.25, 0.25]], "relaxed_in": "r²SCAN", "starting_structure": "a calculated one from the Open Quantum Materials Database", "slab": {"atoms": 40, "thickness_A": 15.6, "surface_cell": {"a": 4.4, "b": 8.81, "gamma": 90.0}}}, "values": {"surface_energy_J_per_m2": 3.79, "work_function_eV": 3.64, "tensile_surface_stress_averaged_over_directions_N_per_m": 1.7, "outer_atoms_move_out_from_slab_middle_A": {"Mo": -0.15}}, "ground_state": {"method": "r²SCAN", "program": "dft", "energy_above_hull_meV_per_atom": 0, "magnetic_order": "none"}, "notes_on_the_results": {"notes": ["Another cut of this face gives 3.92 J/m², as the mean of its two sides."]}, "run_times": {"this_property": ["The learned potential PET-OMat, first guess at the structure, which DFT may not use (4 atoms): 9 s on 4 vCPUs (AMD EPYC).", "The learned potential PET-OMat, screening and relaxations of candidate slabs, 3 runs (at most 112 atoms): from 22 s (1 face) to 56 s (8 faces) on 16 vCPUs, summing to 1.8 min.", "r²SCAN relaxation in a fixed cell, 5 runs (cell with vacuum): from 31 s (20 atoms, 81 k-points, 4 steps) to 94 s (40 atoms, 45 k-points, 8 steps) on 16 vCPUs (Intel Xeon), summing to 4.5 min.", "r²SCAN single point, 6 runs: from 37 s (8 atoms, 1,911 k-points) to 2.1 min (40 atoms, 91 k-points, cell with vacuum) on 16 vCPUs, summing to 5.9 min.", "r²SCAN single point, 4 runs: from 42 s (4 atoms, 3,211 k-points) to 81 s (4 atoms, 3,510 k-points) on 4 vCPUs (Intel Xeon), summing to 4.0 min.", "Together these used 3.5 vCPU-hours.", "These runs were for 5 cuts of its faces together."]}}